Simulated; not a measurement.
{"formula": "In2GaBi", "space_group": "P2_1/m", "property": "plasma frequency and Fermi velocity", "method": {"name": "r²SCAN+rVV10", "program": "The DFT code and BoltzTraP2 26.3.1", "known_error": "In our tests on 28 metals, its plasma frequencies missed the measured ones by 13% in the median and were mostly too high, most of all in the magnets Fe and FeSn, at 1.7 and 2.6 times the measured."}, "notes": ["BoltzTraP2 interpolated the bands from 5880 irreducible k-points. The sums over the Fermi surface are at 300 K, without spin–orbit coupling. The plasma frequency is Drude's, unscreened. All electrons are taken to have one mean free path λ, which isn't calculated. Correlations that make electrons heavier are left out."], "values": {"plasma_frequency_eV": 7.15, "rms_fermi_velocity_1e5_m_per_s": 10.5, "resistivity_times_mean_free_path_1e-16_ohm_m2": 10.8, "lowest_plasma_frequency_eV": 5.86, "highest_plasma_frequency_eV": 8.25, "resistivity_times_mean_free_path_along_best_axis_1e-16_ohm_m2": 8.57, "resistivity_times_mean_free_path_along_worst_axis_1e-16_ohm_m2": 14.7}, "structure": {"cell": {"a": 4.342, "b": 9.453, "c": 5.402, "beta": 110.32}, "sites": [["In", "4f", 0.1689, 0.0549, 0.2861], ["Ga", "2e", 0.8152, 0.25, 0.5445], ["Bi", "2e", 0.489, 0.25, 0.9466]], "relaxed_in": "r²SCAN+rVV10", "starting_structure": "a calculated one from the Alexandria database"}, "ground_state": {"method": "r²SCAN+rVV10", "program": "dft", "energy_above_hull_meV_per_atom": 101, "magnetic_order": "none"}, "notes_on_the_results": {"notes": ["The plasma frequency is 8.25 eV at 2° from the normal to the ab plane, 7.14 at 2° from a and 5.86 along b, with a root mean square of 7.15. On their own k-mesh, these sums have 0.46 states per eV and atom at the Fermi level.", "The resistivity times λ is 8.57 × 10⁻¹⁶ Ω m² normal to the ab plane, 10.8 along a and 14.7 along b, with a harmonic mean of 10.8."]}, "run_times": {"this_property": ["r²SCAN+rVV10 single point with band energies, 11 runs (8 atoms, 210 k-points): from 12 s (bands at 115 k-points) to 64 s (bands at 1,960 k-points) on 16 vCPUs (Intel Xeon), summing to 6.5 min.", "BoltzTraP2, band interpolation and Boltzmann transport, 4 runs (8 atoms): from 16 s (8 bands, 776 irreducible k-points) to 52 s (8 bands, 2,124 irreducible k-points) on 4 vCPUs (AMD EPYC), summing to 1.9 min.", "BoltzTraP2, band interpolation and Boltzmann transport (8 atoms, 8 bands, 5,880 irreducible k-points): 96 s on 32 vCPUs (AMD EPYC).", "Together these used 2.7 vCPU-hours."]}}